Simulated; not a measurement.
{"formula": "Ta2WMo6", "space_group": "C2/m", "property": "relaxed structure and formation energy", "method": {"name": "r²SCAN", "program": "dft", "known_error": "On alloys and other crystals with few anions or none in our tests, it missed measured formation enthalpies by 0.05 eV per atom and volumes by 1.5% on average. Its competing phases and elements may have used any of our builds. Put on one zero, their energies agreed within 0.13 meV per atom in nine of ten, but about one magnetic run in fifty ended in another state."}, "notes": ["A learned potential took the relaxation's first steps, and DFT finished it. No distortion of lower symmetry was looked for, except any that an order of spins or orbitals brings, so the crystal may be unstable against one.", "The values with spin–orbit coupling rest on a further run, with no atom moved. All the others leave it out.", "The hull is built from a list of measured and predicted phases of these elements, in the same method. Most of those were relaxed by a learned potential and then loosely by DFT, which in a few left the potential's cell as it was.", "In our tests the cohesive energies of 22 transition metals missed by 0.4 eV per atom on average, and a compound carries its elements' errors in proportion.", "The states at the Fermi level are averaged over about 0.1 eV.", "A label such as Mo1 counts that element's sites, in the structure's order.", "The formation energy is relative to bcc Ta, bcc W and bcc Mo.", "Our list of phases has no other structure of this formula, so none was compared."], "values": {"formation_energy_eV_per_atom": -0.1, "energy_above_hull_meV_per_atom": 28, "cohesive_energy_eV_per_atom": 6.51, "band_gap_eV": 0.0, "states_at_fermi_level_per_eV_per_atom": 0.46, "unenhanced_sommerfeld_coefficient_mJ_per_K2_per_mol_of_atoms": 1.08, "density_g_per_cm3": 12.84, "volume_Å3_per_atom": 16.12, "magnetic_order": "none", "formation_energy_with_spin_orbit_eV_per_atom": -0.101, "band_gap_with_spin_orbit_eV": 0.0, "states_at_fermi_level_with_spin_orbit_per_eV_per_atom": 0.45, "dimensions_of_bonding": 3, "is_polar": false, "nearest_neighbours_Å": {"Mo–Mo": 2.73, "Ta–Mo": 2.74, "W–Mo": 2.74}, "neighbours": {"Ta": "11 Mo (6 at 2.74 to 2.76 and 5 at 3.15 to 3.19 Å), 2 W at 2.78 and 3.18 Å and 1 Ta at 2.81 Å", "W": "10 Mo (4 at 2.74, 2 at 2.76 and 4 at 3.17 Å) and 4 Ta (2 at 2.78 and 2 at 3.18 Å)", "Mo1": "9 Mo (6 at 2.73 to 2.78 and 3 at 3.19 to 3.20 Å), 4 Ta (1 at 2.76, 2 at 3.15 and 1 at 3.16 Å) and 1 W at 2.76 Å", "Mo2": "9 Mo (5 at 2.73 to 2.75 and 4 at 3.19 to 3.21 Å), 3 Ta (1 at 2.74 and 2 at 2.76 Å) and 2 W at 3.17 Å", "Mo3": "8 Mo (4 at 2.74 to 2.78 and 4 at 3.16 to 3.21 Å), 2 W at 2.74 Å and 4 Ta (2 at 2.76 and 2 at 3.19 Å)"}, "lowest_mixture_of_other_formulas": [{"formula": "TaMo4", "space_group": "I4/mmm", "share_of_atoms": 0.556, "formation_energy_eV_per_atom": -0.115, "structure_is_from": "Alexandria"}, {"formula": "Ta2W3Mo4", "space_group": "P-3m1", "share_of_atoms": 0.333, "formation_energy_eV_per_atom": -0.131, "structure_is_from": "Alexandria"}, {"formula": "TaMo2", "space_group": "I4/mmm", "share_of_atoms": 0.111, "formation_energy_eV_per_atom": -0.182, "structure_is_from": "OQMD"}], "energy_above_that_mixture_meV_per_atom": 28}, "structure": {"cell": {"a": 13.158, "b": 4.489, "c": 5.276, "beta": 111.39}, "sites": [["Ta", "4i", 0.1132, 0, 0.5595], ["W", "2a", 0, 0, 0], ["Mo", "4i", 0.2226, 0, 0.117], ["Mo", "4i", 0.3338, 0, 0.6711], ["Mo", "4i", 0.4457, 0, 0.2221]], "relaxed_in": "r²SCAN", "before_relaxation": {"source": "a calculated one from the Alexandria database", "space_group": "C2/m", "cell": {"a": 13.218, "b": 4.508, "c": 5.296, "beta": 111.42}, "sites": [["Ta", "4i", 0.1129, 0, 0.5593], ["W", "2a", 0, 0, 0], ["Mo", "4i", 0.2226, 0, 0.1166], ["Mo", "4i", 0.3336, 0, 0.6714], ["Mo", "4i", 0.4453, 0, 0.2216]]}}, "notes_on_the_results": {"notes": ["No lower state came from starting with parallel spins."]}, "run_times": {"relaxation_and_ground_state": ["The learned potential PET-MAD, first guess at the structure, which DFT may not use (9 atoms): 14 s on 4 vCPUs (AMD EPYC).", "r²SCAN single point, 2 runs (9 atoms): 12 s (60 k-points, spin-polarised) and 15 s (243 k-points, light settings) on 4 vCPUs (AMD EPYC).", "r²SCAN single point, 3 runs (9 atoms): from 7 s (243 k-points, spin-polarised, light settings) to 10 s (588 k-points) on 16 vCPUs, summing to 25 s.", "r²SCAN relaxation, 2 runs (9 atoms, 6 steps): 13 s (288 k-points) and 20 s (588 k-points) on 16 vCPUs (AMD EPYC).", "r²SCAN single point with band energies (9 atoms, 320 k-points, bands at 465 k-points): 16 s on 16 vCPUs (AMD EPYC).", "r²SCAN single point with density of states (9 atoms, 144 k-points, 1,152-point k-mesh for the density of states): 9 s on 16 vCPUs (AMD EPYC).", "r²SCAN+SOC single point with density of states (9 atoms, 144 k-points, 1,152-point k-mesh for the density of states): 30 s on 16 vCPUs (AMD EPYC).", "Together these used 33 vCPU-minutes."]}}